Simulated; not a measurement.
{"formula": "Hf2CoIr", "space_group": "Fm-3m", "property": "magnetic moments under pressure", "method": {"name": "r²SCAN, from cells of slightly less and more volume with the shape and atoms relaxed, at 0 K", "program": "dft", "known_error": "In our tests of r²SCAN on three strongly magnetic metals, the net moment's fall with pressure was within 12% of the measured one in two of them, but three times too small in YFe₂, and in 29 crystals whose d ln m/d ln V was 1 or more, another meta-GGA found no magnetic order in half, and typically differed by a factor of two in the rest."}, "notes": ["The values leave out spin–orbit coupling.", "The remaining notes are on the crystal's structure and ground state.", "r²SCAN can give a metal moments that are too large, or that the real one lacks, and can choose the wrong order."], "caution": "The crystal's structure or ground state is in some doubt; see the notes after the results.", "values": {"log_moment_slope_with_log_volume": 0.78, "hydrostatic_bulk_modulus_GPa": 185}, "structure": {"cell": {"a": 6.455}, "sites": [["Hf", "8c", 0.25, 0.25, 0.25], ["Co", "4a", 0, 0, 0], ["Ir", "4b", 0.5, 0.5, 0.5]], "relaxed_in": "r²SCAN", "starting_structure": "a calculated one from the Alexandria database"}, "ground_state": {"method": "r²SCAN", "program": "dft", "energy_above_hull_meV_per_atom": 0, "magnetic_order": "antiferromagnetic", "kind_of_order_is_decided_in_this_method": false}, "notes_on_the_results": {"notes": ["With 2% less and more volume (steps of 0.02 in ln V), and the shape and atoms relaxed, in the same magnetic order, the pressure changes by +3.85 and −3.54 GPa, which is a bulk modulus of 185 GPa.", "The integral of the spin density's size, which is 0.53 μB per atom, changes by −1.57% when squeezed and by +1.56% when stretched, so d ln m/d ln V is 0.78.", "The remaining notes are on the crystal's structure and ground state.", "The magnetic order is undecided, since the lowest states are too close to rank with confidence."]}, "run_times": {"this_property": ["r²SCAN relaxation in a fixed cell, 5 runs (8 atoms, 864 k-points, spin-polarised): from 25 s (1 step) to 34 s (2 steps) on 16 vCPUs (AMD EPYC), summing to 2.4 min."]}}